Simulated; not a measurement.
{"formula": "GeO2", "space_group": "P3_121", "property": "relaxed structure and ground state", "method": {"name": "r²SCANh", "program": "dft", "in_general": "The crystal is relaxed with density functional theory in a plane-wave PAW code, using r²SCANh, a hybrid of r²SCAN with a tenth of exact exchange, with spin. DFT starts from a learned potential's guess (PET-MAD or PET-OMat) where that lies near the starting structure, and from the starting structure too where the guess goes far. A few collinear magnetic orders are tried wherever a moment survives, and the relaxation keeps the starting symmetry unless such an order lowers it. All this is at 0 K, for perfectly ordered crystals, without zero-point energy, spin–orbit coupling, a Hubbard U or long-range dispersion forces. Here r²SCAN relaxes each crystal first and searches its magnetic orders. r²SCANh then relaxes it again on a coarser k-mesh, and its energy is corrected to the usual mesh by the change that r²SCAN shows between the two. That leaves an error of about 2 meV per atom in an insulator, and up to 20 in a metal. Where both functionals give a crystal no moments and a gap of over 0.15 eV, and r²SCAN shows that the coarser mesh displaces its structure, that is corrected in the same way."}, "structure": {"cell": {"a": 4.99, "c": 5.66}, "sites": [["Ge", "3a", 0.4516, 0, "1/3"], ["O", "6c", 0.0959, 0.6982, 0.4245]], "relaxed_in": "r²SCANh", "starting_structure": "a measured one from the Crystallography Open Database", "before_relaxation": {"space_group": "P3_121", "cell": {"a": 4.989, "c": 5.653}, "sites": [["Ge", "3a", 0.4512, 0, "1/3"], ["O", "6c", 0.0952, 0.6978, 0.4238]]}}, "values": {"volume_Å3_per_atom": 13.56, "density_g_per_cm3": 4.27, "formation_energy_eV_per_atom": -1.776, "band_gap_eV": 5.27, "least_direct_gap_eV": 5.34, "magnetic_order": "none"}, "measured": ["Measured at 298 K: a = 4.989 Å and c = 5.653 Å (Lignie et al., Journal of Applied Crystallography, 2012; COD 2300365). The relaxed volume is 0.2% larger. In the measured cell, the relaxed fractional coordinates put every atom within 0.01 Å of its measured place."], "notes_on_the_results": {"notes": ["Relaxed GeO₂: space group P3_121, 9 atoms in the primitive cell, 13.56 Å³ per atom, 4.27 g/cm³", "Neighbours: Ge has 4 O at 1.74 Å [GeO₄ tetrahedron, angles 106 to 113°]. O has 2 Ge at 1.74 Å (130° apart). The shortest Ge–Ge distance is 3.16 Å.", "Formation energy: −1.776 eV per atom, from Ge (space group Fd-3m) and O₂ molecules.", "Magnetism: no moments.", "r²SCAN had relaxed the crystal to 13.59 Å³ per atom.", "Band gap (r²SCANh): 5.27 eV, indirect, from K to Γ. The least direct gap is 5.34 eV, at Γ. On this structure r²SCAN's gap is 4.32 eV, and its least direct gap is 4.38 eV."]}, "run_times": {"this_calculation": ["r²SCAN single point, 4 runs (9 atoms): from 7 s (36 k-points) to 33 s (448 k-points) on 4 vCPUs, summing to 66 s.", "r²SCAN relaxation (9 atoms, 100 k-points, 6 steps): 11 s on 4 vCPUs (Intel Xeon Platinum 8375C).", "r²SCANh relaxation (9 atoms, 36 k-points, 5 steps): 4 s on one H100 GPU.", "r²SCAN single point with band energies, 2 runs (9 atoms, 100 k-points): 4 s (bands at 18 k-points) and 19 s (bands at 75 k-points) on 4 vCPUs.", "r²SCANh single point with band energies (9 atoms, 4×4×4 k-mesh, bands at 2 k-points): 27 s on 16 vCPUs (Intel Xeon).", "Together these used 14 vCPU-minutes and 4 s of an H100."]}}